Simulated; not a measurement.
{"title": "Later ligand exchange, on amorphous SiO₂ with 4.1 OH per nm²: first SnMe(NMe₂)₃ binds at O–H and loses NMe₂ as HNMe₂; and in this step the grafted group loses NMe₂ as HNMe₂ to another O–H", "sort": "later ligand exchange", "process": "Steps of this sort occur in a precursor's half-cycle of atomic layer deposition. These molecules and this surface are one of many combinations that were calculated for comparison, and need not be a working process.", "equation": "O–H* + O–SnMe(NMe₂)₂* → (O)₂SnMe(NMe₂)* + HNMe₂", "notation": "A star marks what is bound to the surface. The atoms before a grafted atom count the surface's hydrogens that its ligands have taken, and it may be bonded to more. Me is methyl and NMe₂ is dimethylamido.", "surface": "amorphous SiO₂ with 4.1 OH per nm², carrying the product of O–H* + SnMe(NMe₂)₃ → O–SnMe(NMe₂)₂* + HNMe₂. Its Sn atom is bonded to one O of the face's own", "molecules": ["SnMe(NMe₂)₃, tris(dimethylamido)(methyl)tin", "HNMe₂, dimethylamine"], "series": [{"series": "on several surfaces: first SnMe(NMe₂)₃ binds at X–H and loses NMe₂ as HNMe₂; and in this step the grafted group loses NMe₂ as HNMe₂ to another X–H", "what_changes": "the surface", "here": "amorphous SiO₂ with 4.1 OH per nm²"}, {"series": "on amorphous SiO₂ with 4.1 OH per nm²: first MMe(NMe₂)₃ binds at O–H and loses NMe₂ as HNMe₂; and in this step the grafted group loses NMe₂ as HNMe₂ to another O–H", "what_changes": "the central atom M", "here": "Sn"}, {"series": "on amorphous SiO₂ with 4.1 OH per nm²: first a precursor of Sn binds at O–H and loses NMe₂ as HNMe₂; and in this step the grafted group loses NMe₂ as HNMe₂ to another O–H", "what_changes": "the rest of the precursor", "here": "SnMe(NMe₂)₃"}], "method": {"slab": "The slab was cut from a glass that the learned potential PET-MAD-S 1.6 quenched from the melt, and that r²SCAN+rVV10 relaxed to zero stress. Its lower part is held, and the cut bonds there are capped with H or OH. That potential chose which silanols to condense, and annealed the top, and r²SCAN+rVV10 then chose among several forms. This is one patch of 1.5 nm² of one glass, whose sites differ from each other and from other patches'. It has strained small rings, and hollows about 5 Å deep. The first exchange was kept to silanols with another Si's within 3.2 Å, so that a second is in reach. For this record DFT relaxed all but the 34 held atoms of the slab's 123 (SnSi₂₉C₅H₂₆N₂O₆₀), in a periodic cell of 12.05 by 12.04 Å at 91° (1.45 nm²) that is 27.5 Å high. Any DFT that went into making the slab beforehand, as for its lattice constants, was done in our DFT code, another plane-wave PAW code.", "dft": "Plane-wave PAW DFT in VASP 6.6.1, with a cutoff of 500 eV, the Γ point alone, Gaussian smearing of 0.01 eV and a dipole correction. Each gas is one molecule in a box, at the same cutoff. The PAW datasets are VASP's C_GW_new, H_GW, N_GW_new, O_GW_new, Si and Sn_d, whose projectors are applied in real space on slabs. Structures were converged on r²SCAN+rVV10's own forces, to 0.03 eV/Å unless a doubt says otherwise, by our optimiser, in which a learned potential only chooses the next point. Each energy is then a single point from a fresh start, with its total moment held at a whole number. Where a closed shell on a slab had orbitals that polarise easily, or a narrow gap, a start with opposed moments was tried too, and a triplet if that won, if the gap was narrow or, in r²SCAN+rVV10, if one atom had filled and empty levels close together. A molecule with a small gap was tried at other total moments. Other methods began from r²SCAN+rVV10's moments, and on a slab kept an open shell's total. The lowest state is given, and that search can miss a lower one. The values in HSE06-D3(BJ), rev-vdW-DF2 and RPBE are such single points on r²SCAN+rVV10's structures, and not those methods' own minima or saddles. RPBE has no dispersion term, so can put a state that dispersion binds, as it does a large adsorbed molecule, far too high. Short launches in RPBE start each run, seed its spins, and print the charges of r²SCAN+rVV10's orbitals, which they then hold still. Their energies and forces, of which VASP can warn, aren't used.", "search": "Paths were searched with the potential PET-MAD (PET-MAD-S 1.6, learned from r²SCAN without spin), with D3(BJ) added. From 4 choices of reacting atoms it relaxed 224 poses with the bonds half made, tried to climb from 34 of them to saddles, and drove the bonds from 20 other starts, and found 48 paths, repeats included. A second learned potential made 182 further searches for saddles. 7 of the lowest paths were then tried in DFT. The record gives one that runs downhill from the gas if there is one, and otherwise the lowest, preferring those without side reactions. Each saddle has a negative curvature in DFT, and was followed down on both sides. A lower path, or another reaction altogether, may exist.", "clusters": "A value “on a cluster” is the slab's in HSE06-D3(BJ), plus the named method's less HSE06-D3(BJ)'s on C3H16N2O2SiSn, which is cut from each structure around the reacting atoms, with H on its 6 cut bonds. A gas is its own cluster. Those runs are PySCF's, all-electron and scalar-relativistic (X2C), with density fitting and no counterpoise correction. The functionals are in x2c-TZVPPall with added diffuse functions, and the VV10 and rVV10 terms are evaluated on densities that were converged without them. CCSD(T) is on restricted Hartree–Fock orbitals in x2c-TZVPPall, with a frozen core, and without the empty natural orbitals that MP2 and HSE06 hardly fill. MP2 adds those orbitals and the step to x2c-QZVPPall with diffuse functions, without extrapolating. Whatever the cluster leaves out, such as most of a molecule's binding by dispersion, stays the hybrid's. As a test of the cut, the change from r²SCAN+rVV10 to HSE06-D3(BJ) in the barrier differs by 0.01 eV between cluster and slab, or 2% of that value. In six other cases, ωB97M-V's values on a cluster lay a mean 0.07 eV (6%) from its values on the whole slab in our DFT code, mostly binding more, and 0.19 eV (25%) for one adsorption.", "zero_point_terms": "They are harmonic, from the vibrations of 19 atoms at and around the reacting bonds, with all the others held. Each is for r²SCAN+rVV10's own states, and needn't suit a method whose value is between others. DFT's are from central differences of 0.03 Å, which soften the turning of an X–H, so that a free H₂'s or HF's reads up to about 200i cm⁻¹. "}, "known_errors": ["This sort of step missed our check against measurements. Against 4 measured apparent activation energies, of silanes with silica's OH and of water with Al–CH₃, with zero-point terms added, r²SCAN+rVV10 was off by 0.27 eV on average (31% of their mean size), and too low in 2. On the same structures the error was 0.26 eV (30%) in HSE06-D3(BJ), 0.28 eV (33%) in rev-vdW-DF2, 0.48 eV (56%) in RPBE. Of 5 differences over 0.3 eV between those cases, r²SCAN+rVV10 had the right sign in 3, and was off by 0.45 eV (55%) on average. One reference was measured in supercritical CO₂, and one is our slope through two measured rates. No barrier of a metal precursor, or on a nitride, was checked. As a rough test of energies, one molecule's ligand exchanges in r²SCAN+rVV10 released this share of a whole cycle's measured heat, which includes the film's condensation: 72% for Al₂O₃. These checks, and any counts of repeated searches, are from calculations in our DFT code, another code. On our DFT code's structures for 81 cases, VASP's barriers and energies differed from that code's by a mean 0.016 eV in r²SCAN+rVV10 (1.4% of their mean size), by 0.009 eV or less in HSE06-D3(BJ) and RPBE (under 1%), and by 0.031 eV in rev-vdW-DF2 (3%). In the 38 quickest of 64 cases that were repeated whole, r²SCAN+rVV10's values differed by a median 0.013 eV (1%). But three of those searches ended with another path or site, and had values up to fourfold, or 1.5 eV, apart.", "In 97 random steps of this kind, searched with one potential, a second search with twice the tries found a path more than 0.1 eV lower, or one with no barrier, in 16, where barriers averaged 0.9 eV. Three slower ones hadn't ended, and neither search can find a mechanism that wasn't among its routes.", "In our DFT code, a finer k-mesh moved barriers and reaction energies by under 0.01 eV on average (under 1%), and by 0.17 eV at most.", "Energies are electronic ones, extrapolated to no smearing, with no zero-point, thermal or entropy terms and no spin–orbit coupling. They hold for this slab and coverage, and the slab's size wasn't varied for this case."], "doubts": ["Some of these results are doubtful; see the notes after them."], "reacting_bonds": {"site_and_mechanism": "at an OH bonded to one Si, with that group's own hydrogen", "bonds_to_form": ["H97–N116", "Sn101–O96"], "bonds_to_break": ["O96–H97"], "bonds_free_to_break_or_stay": ["Sn101–N116"]}, "outcome": "One saddle was found on the path. The path's largest rise is from the path's end to the products apart.", "values": [{"quantity": "barrier", "definition": "The energy of the saddle less that of the surface before the step. The path itself starts 0.41 eV above the latter, and no barrier between those two was calculated.", "eV": {"r²SCAN+rVV10": 0.43, "CCSD(T) on a cluster": 0.56, "HSE06-D3(BJ)": 0.5, "rev-vdW-DF2": 0.42, "RPBE": 0.21, "ωB97M-V on a cluster": 0.54}, "agreement": "The slab's 3 methods with dispersion span 0.08 eV, or 19% of r²SCAN+rVV10's value.", "zero_point_term_to_add_eV": {"r²SCAN+rVV10": -0.07}}, {"quantity": "reverse barrier", "definition": "The energy of the saddle less that of the path's end.", "eV": {"r²SCAN+rVV10": 0.91, "CCSD(T) on a cluster": 0.97, "HSE06-D3(BJ)": 0.82, "rev-vdW-DF2": 0.76, "RPBE": 0.57, "ωB97M-V on a cluster": 0.98}, "agreement": "The slab's 3 methods with dispersion span 0.15 eV, or 16% of r²SCAN+rVV10's value.", "zero_point_term_to_add_eV": {"r²SCAN+rVV10": -0.16}}, {"quantity": "largest rise", "definition": "Each method's own largest rise from one state to a later one, between the reactants and the products, among the states that it calculated. In r²SCAN+rVV10 it's from the path's end to the products apart.", "eV": {"r²SCAN+rVV10": 1.08, "CCSD(T) on a cluster": 1.02, "HSE06-D3(BJ)": 0.95, "rev-vdW-DF2": 0.96, "RPBE": 0.23, "ωB97M-V on a cluster": 1.01}, "agreement": "The slab's 3 methods with dispersion span 0.13 eV, or 12% of r²SCAN+rVV10's value.", "zero_point_term_to_add_eV": {"r²SCAN+rVV10": -0.09}}, {"quantity": "reaction energy", "definition": "The energy of the products apart less that of the surface before the step. It's negative where the step releases energy. The surface after was relaxed from this path's end, and may not be in its lowest form.", "eV": {"r²SCAN+rVV10": 0.61, "CCSD(T) on a cluster": 0.61, "HSE06-D3(BJ)": 0.63, "rev-vdW-DF2": 0.62, "RPBE": -0.12, "ωB97M-V on a cluster": 0.58}, "agreement": "The slab's 3 methods with dispersion agree on the sign, and span 0.02 eV, or 3% of r²SCAN+rVV10's value. RPBE, without dispersion, has the opposite sign to r²SCAN+rVV10.", "zero_point_term_to_add_eV": {"r²SCAN+rVV10": 0.0}}, {"quantity": "reaction energy to the lowest product found", "definition": "The same equation's energy, to the lowest product of a separate search over sites and conformers, which a learned potential proposed and DFT relaxed. No path to that product was calculated. This case's series take this value. Its route or site, before it relaxed: at an OH bonded to one Si, with that group's own hydrogen. In it O96 is bonded to Si72 and Sn101; Sn101 is bonded to O100, O96, N116 and C102.", "eV": {"r²SCAN+rVV10": 0.41, "HSE06-D3(BJ)": 0.49, "rev-vdW-DF2": 0.47, "RPBE": -0.21}, "agreement": "The slab's 3 methods with dispersion agree on the sign, and span 0.08 eV, or 20% of r²SCAN+rVV10's value. RPBE, without dispersion, has the opposite sign to r²SCAN+rVV10."}, {"quantity": "reaction energy before anything leaves", "definition": "The energy of the path's end less that of the surface before the step.", "eV": {"r²SCAN+rVV10": -0.48, "CCSD(T) on a cluster": -0.41, "HSE06-D3(BJ)": -0.32, "rev-vdW-DF2": -0.34, "RPBE": -0.36, "ωB97M-V on a cluster": -0.43}, "agreement": "The slab's 3 methods with dispersion agree on the sign, and span 0.16 eV, or 33% of r²SCAN+rVV10's value. RPBE, without dispersion, has the same sign as r²SCAN+rVV10.", "zero_point_term_to_add_eV": {"r²SCAN+rVV10": 0.09}}, {"quantity": "desorption energy of what leaves", "definition": "The energy of the products apart less that of the path's end. It includes the surface's relaxation afterwards, and no barrier to it was searched for.", "eV": {"r²SCAN+rVV10": 1.08, "CCSD(T) on a cluster": 1.02, "HSE06-D3(BJ)": 0.95, "rev-vdW-DF2": 0.96, "RPBE": 0.23, "ωB97M-V on a cluster": 1.01}, "agreement": "The slab's 3 methods with dispersion agree on the sign, and span 0.13 eV, or 12% of r²SCAN+rVV10's value. RPBE, without dispersion, has the same sign as r²SCAN+rVV10.", "zero_point_term_to_add_eV": {"r²SCAN+rVV10": -0.09}}], "rate_constants": {"about": "log₁₀ of rates in s⁻¹ over one saddle at one site, by harmonic transition-state theory. Each takes its method's energies, and r²SCAN+rVV10's quantum vibrations of the atoms that the zero-point terms cover, with those under 50 cm⁻¹ raised to that. The spread is that of the methods with dispersion. It isn't the whole error, since tunnelling, other paths, anharmonic motion and the other atoms' entropy are left out. None is given where a barrier is too low for the theory, or from a molecule that the method binds by under 3kT. They haven't been checked against measurements, and aren't rates of growth or etching.", "tables": [{"of": "From the surface before the step over the saddle. The products lie above this saddle, so the whole step can be far slower.", "rates": [{"celsius": 100, "log10_per_second": {"r²SCAN+rVV10": 7.0, "CCSD(T) on a cluster": 5.3, "HSE06-D3(BJ)": 6.1, "rev-vdW-DF2": 7.2, "RPBE": 10.0, "ωB97M-V on a cluster": 5.5}, "spread_in_decades": 1.9}, {"celsius": 200, "log10_per_second": {"r²SCAN+rVV10": 8.0, "CCSD(T) on a cluster": 6.7, "HSE06-D3(BJ)": 7.3, "rev-vdW-DF2": 8.2, "RPBE": 10.4, "ωB97M-V on a cluster": 6.9}, "spread_in_decades": 1.5}, {"celsius": 300, "log10_per_second": {"r²SCAN+rVV10": 8.7, "CCSD(T) on a cluster": 7.6, "HSE06-D3(BJ)": 8.1, "rev-vdW-DF2": 8.9, "RPBE": 10.7, "ωB97M-V on a cluster": 7.8}, "spread_in_decades": 1.3}, {"celsius": 400, "log10_per_second": {"r²SCAN+rVV10": 9.2, "CCSD(T) on a cluster": 8.3, "HSE06-D3(BJ)": 8.7, "rev-vdW-DF2": 9.3, "RPBE": 10.9, "ωB97M-V on a cluster": 8.4}, "spread_in_decades": 1.0}]}, {"of": "Backwards from the path's end over the saddle. The molecule can desorb instead, so this doesn't rank gases by how readily they react.", "rates": [{"celsius": 100, "log10_per_second": {"r²SCAN+rVV10": 2.3, "CCSD(T) on a cluster": 1.6, "HSE06-D3(BJ)": 3.5, "rev-vdW-DF2": 4.3, "RPBE": 6.9, "ωB97M-V on a cluster": 1.4}, "spread_in_decades": 2.9}, {"celsius": 200, "log10_per_second": {"r²SCAN+rVV10": 4.5, "CCSD(T) on a cluster": 3.9, "HSE06-D3(BJ)": 5.5, "rev-vdW-DF2": 6.1, "RPBE": 8.2, "ωB97M-V on a cluster": 3.8}, "spread_in_decades": 2.3}, {"celsius": 300, "log10_per_second": {"r²SCAN+rVV10": 6.0, "CCSD(T) on a cluster": 5.5, "HSE06-D3(BJ)": 6.8, "rev-vdW-DF2": 7.3, "RPBE": null, "ωB97M-V on a cluster": 5.4}, "spread_in_decades": 1.9}, {"celsius": 400, "log10_per_second": {"r²SCAN+rVV10": 7.0, "CCSD(T) on a cluster": 6.6, "HSE06-D3(BJ)": 7.7, "rev-vdW-DF2": 8.1, "RPBE": null, "ωB97M-V on a cluster": 6.5}, "spread_in_decades": 1.6}]}]}, "notes": ["HSE06-D3(BJ)'s exact exchange is on VASP's coarser grid (PRECFOCK = Fast). "], "states": {"about": "All of these are r²SCAN+rVV10's, unless a key names another method. An atom's number is its place in the cell, and a bonded neighbour is any atom within about 1.3 times the sum of the covalent radii, which at a saddle can be a mere contact. Energies count from the surface before the step, with any arriving gas far away. An imaginary wavenumber is from DFT's curvature along a direction that the optimiser's model gave, so its size is roughly a lower limit. Stiff vibrations are the harmonic ones above 1300 cm⁻¹, of the atoms around the reacting bonds alone. A slab's gap and edges are those of the whole thin slab at its k-points, surface states and underside included, so they aren't the material's own. Where a molecule has no bound empty level, its LUMO is a state of its box. The dipole is the whole cell's, and is positive where its positive end is on top. Bader's charges are from VASP's smooth valence density, in basins that critic2 found, and in tests lay up to 0.23 e from those of our DFT code (about 6% of Si's, and 10% of H's). ", "in_order": [{"state": "the surface before the step", "is": "a minimum", "energy_eV": 0.0, "lengths_Å": {"H97–N116": 4.9, "Sn101–O96": 4.46, "O96–H97": 0.98, "Sn101–N116": 2.0}, "bonded_neighbours_Å": {"O96": "H97 0.98, Si72 1.63", "H97": "O96 0.98", "Sn101": "N116 2.00, N107 2.06, O100 2.02, C102 2.13", "N116": "C117 1.46, C115 1.46, Sn101 2.00"}, "bader_charges_e": {"O96": -1.49, "H97": 0.69, "Sn101": 2.0, "N116": -1.29}, "gap_eV": {"r²SCAN+rVV10": 3.86, "HSE06-D3(BJ)": 4.75}, "band_edges_from_the_vacuum_eV": {"r²SCAN+rVV10": {"highest_filled": -5.19, "lowest_empty": -1.33}, "HSE06-D3(BJ)": {"highest_filled": -5.83, "lowest_empty": -1.09}}, "dipole_e_Å": 0.2}, {"state": "the path's start", "is": "a minimum", "energy_eV": 0.41, "lengths_Å": {"H97–N116": 1.54, "Sn101–O96": 3.47, "O96–H97": 1.06, "Sn101–N116": 2.08}}, {"state": "the saddle", "is": "a saddle", "energy_eV": 0.43, "lengths_Å": {"H97–N116": 1.29, "Sn101–O96": 3.34, "O96–H97": 1.2, "Sn101–N116": 2.11}, "angles_deg": {"O96–H97–N116": 172, "Sn101–N116–H97": 96, "H97–O96–Sn101": 43, "N116–Sn101–O96": 48}, "imaginary_wavenumber_per_cm": 355, "bonded_neighbours_Å": {"O96": "H97 1.20, Si72 1.60", "H97": "O96 1.20, N116 1.29", "Sn101": "O100 1.97, N107 2.02, N116 2.11, C102 2.11", "N116": "H97 1.29, C115 1.47, C117 1.47, Sn101 2.11"}, "bader_charges_e": {"O96": -1.49, "H97": 0.58, "Sn101": 2.02, "N116": -1.24}, "gap_eV": {"r²SCAN+rVV10": 4.04, "HSE06-D3(BJ)": 4.96}, "dipole_e_Å": 0.39}, {"state": "the path's end", "is": "a minimum", "energy_eV": -0.48, "lengths_Å": {"H97–N116": 1.02, "Sn101–O96": 2.05, "O96–H97": 2.8, "Sn101–N116": 2.38}, "bonded_neighbours_Å": {"O96": "Si72 1.62, Sn101 2.05", "H97": "N116 1.02", "Sn101": "N107 2.05, N116 2.38, O96 2.05, O100 2.06, C102 2.12", "N116": "H97 1.02, C115 1.47, C117 1.47, Sn101 2.38"}, "bader_charges_e": {"O96": -1.48, "H97": 0.47, "Sn101": 2.12, "N116": -1.2}, "gap_eV": {"r²SCAN+rVV10": 3.74, "HSE06-D3(BJ)": 4.64}, "dipole_e_Å": 0.24}, {"state": "the surface after the step", "is": "a minimum", "lengths_Å": {"Sn101–O96": 2.02}, "stiff_vibrations_per_cm": [1434, 1451, 3053, 3162, 3170], "bonded_neighbours_Å": {"O96": "Si72 1.62, Sn101 2.02", "Sn101": "O100 2.00, O96 2.02, N107 2.02, C102 2.11"}, "bader_charges_e": {"O96": -1.47, "Sn101": 2.07}, "gap_eV": {"r²SCAN+rVV10": 3.69, "HSE06-D3(BJ)": 4.63}, "band_edges_from_the_vacuum_eV": {"r²SCAN+rVV10": {"highest_filled": -5.4, "lowest_empty": -1.71}, "HSE06-D3(BJ)": {"highest_filled": -6.11, "lowest_empty": -1.48}}, "dipole_e_Å": -0.14}, {"state": "the leaving gas", "is": "a molecule of C₂H₇N", "lengths_Å": {"H97–N116": 1.01}, "bonded_neighbours_Å": {"H97": "N116 1.01", "N116": "H97 1.01, C117 1.45, C115 1.45"}, "bader_charges_e": {"H97": 0.39, "N116": -1.14}, "homo_lumo_gap_eV": {"r²SCAN+rVV10": 5.13, "HSE06-D3(BJ)": 5.61}}]}, "structures": {"about": "Positions in Å of the reacting groups and the atoms that hold them, with the vacuum along +z. The slab is periodic in its plane, so two bonded atoms may be printed a cell apart. The minima and saddles are r²SCAN+rVV10's.", "the path's start": "Si72 8.20 6.52 14.74; O96 8.14 5.25 15.74; H97 8.49 5.56 16.69; O100 11.37 5.35 15.90; Sn101 10.92 4.89 17.78; C102 10.47 2.84 18.07; N107 12.35 5.68 18.97; C115 8.29 5.41 19.08; N116 9.15 5.95 18.02; C117 9.30 7.40 18.16; H118 8.15 4.34 18.94; H119 8.70 5.59 20.09; H120 7.30 5.89 19.03; H121 9.92 7.81 17.36; H122 8.31 7.88 18.08; H123 9.74 7.68 19.13", "the saddle": "Si72 8.19 6.48 14.75; O96 8.16 5.24 15.75; H97 8.51 5.64 16.84; O100 11.35 5.37 15.91; Sn101 10.82 4.88 17.74; C102 10.33 2.84 18.04; N107 12.15 5.70 19.02; C115 8.14 5.43 19.02; N116 9.02 5.97 17.97; C117 9.18 7.43 18.11; H118 7.97 4.36 18.85; H119 8.57 5.57 20.02; H120 7.18 5.94 18.98; H121 9.78 7.82 17.29; H122 8.19 7.90 18.05; H123 9.65 7.69 19.06", "the path's end": "Si72 8.27 6.51 14.74; O96 8.35 5.23 15.72; H97 7.19 3.87 17.88; O100 11.18 5.42 15.93; Sn101 9.67 5.03 17.27; C102 10.39 3.13 17.88; N107 9.89 6.65 18.50; C115 7.86 4.19 19.78; N116 7.61 4.64 18.41; C117 6.70 5.79 18.38; H118 8.39 3.24 19.78; H119 8.46 4.95 20.29; H120 6.92 4.07 20.33; H121 6.53 6.11 17.35; H122 5.74 5.54 18.84; H123 7.16 6.61 18.94"}, "notes_on_the_results": {"doubts": ["The path's start lies 0.41 eV above the surface before the step. No path up to it was converged, so a higher saddle may lie there."]}, "run_times": ["search for the lowest product with the learned potential PET-MAD and D3(BJ), 2 runs (123 to 133 atoms): 853 to 883 s each on 16 vCPUs (AMD EPYC).", "first guesses at the step's saddles with the learned potential PET-MAD and D3(BJ), 2 runs (123 to 133 atoms): 835 to 918 s each on 16 vCPUs (AMD EPYC).", "relaxations with a learned potential, and not DFT, 2 runs (113 to 123 atoms): 14 to 91 s each on one shared H100.", "checks of the proposed structures with the learned potential PET-MAD and D3(BJ), 3 runs (123 to 133 atoms): 75 to 195 s each on 8 vCPUs (AMD EPYC, Intel Xeon).", "search for the step's paths with the learned potential PET-MAD and D3(BJ) (123 atoms): 6,229 s on 16 vCPUs (AMD EPYC).", "searches for saddles and their ends with a learned potential, and not DFT, 3 runs (123 atoms): 35 to 257 s each on one shared H100.", "single points of a molecule or a capped cluster in HSE06-D3(BJ), ωB97M-V, r²SCAN+rVV10, in a triple-zeta basis, in PySCF, 5 runs (10 to 25 atoms): 36 to 269 s each on 8 vCPUs (AMD EPYC).", "CCSD(T) of a molecule or a capped cluster in a triple-zeta basis, with MP2 in a quadruple-zeta one, in PySCF, 4 runs (15 to 25 atoms): 201 to 1,987 s each on 16 vCPUs (AMD EPYC, Intel Xeon).", "CCSD(T) of a molecule or a capped cluster in a triple-zeta basis, with MP2 in a quadruple-zeta one, in PySCF (10 atoms): 26 s on 8 vCPUs (AMD EPYC)."]}